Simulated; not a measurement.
{"formula": "LiCaBi", "space_group": "Pnma", "property": "phonon spectrum", "method": {"name": "harmonic phonons by finite displacements in r²SCAN+rVV10", "program": "The DFT code for the forces and phonopy 4.13 for the interpolation, with our own scripts for the force constants and sums", "known_error": "In our tests of r²SCAN on insulators without moments, the highest optical frequency at Γ, without any longitudinal shift, was typically 1.3% from the measured one (91 crystals) and the entropy at 298 K 1.2% (62), with nine in ten within about 6 and 4%, but one soft polar mode was 30% too low."}, "notes": ["The force constants are from frozen waves at 9 distinct wavevectors, on a superlattice that is at least 18 Å across.", "The LO–TO splitting is from Born charges and ε∞ found by perturbation theory with r²SCAN.", "The sums over the modes are given whether or not the crystal survives to each temperature, and leave out anharmonicity and thermal expansion.", "An instability between the calculated wavevectors could be missed, as could a weak one to a uniform strain.", "The Debye temperature is that of a Debye spectrum with the same mean frequency, and can lie far from the usual one, which rests on the sound waves.", "The dispersion's lines are in the reciprocal axes of the conventional cell, and run from Γ up to the wave that doubles the primitive cell. A point with * is interpolated, which is least sure for the lowest branches, and can make a real mode imaginary. At ζ = 0 the longitudinal modes have their shift for that direction.", "Wavevectors q are in the reciprocal axes of the conventional cell.", "The vibrations are calculated without spin–orbit coupling, which can shift them with such heavy atoms.", "The remaining notes are on the crystal's structure and ground state.", "The ground state's two gaps alone don't show whether spin–orbit coupling has inverted the bands.", "Without spin–orbit coupling, the gap in r²SCAN+rVV10 of a compound of Pb, Bi or Po can be far wider than the real one, as it is in PbTe and Bi₂Te₃.", "With spin–orbit coupling a gap in r²SCAN+rVV10 is usually too narrow, unless the bands are inverted, so it needn't be nearer the real one than the gap without."], "values": {"has_imaginary_modes": false, "highest_frequency_cm-1": 361, "optical_frequencies_at_gamma_cm-1": [50, 67, 67, 67, 67, 68, 76, 77, 82, 128, 130, 133, 134, 139, 140, 141, 143, 146, 161, 175, 194, 245, 249, 257, 273, 333, 333, 337, 338, 339, 342, 345, 352], "frequencies_at_zone_boundary_cm-1": {"q = (0, 0, 1/2)": [38, 38, 45, 45, 58, 58, 70, 70, 72, 72, 79, 79, 129, 129, 134, 134, 135, 135, 146, 146, 170, 170, 182, 182, 248, 248, 256, 256, 335, 335, 338, 338, 343, 343, 348, 348], "q = (1/2, 0, 0)": [38, 38, 46, 46, 56, 56, 66, 66, 68, 68, 83, 83, 129, 129, 138, 138, 143, 143, 143, 143, 154, 154, 193, 193, 249, 249, 270, 270, 335, 335, 337, 337, 338, 338, 355, 355], "q = (1/2, 0, 1/2)": [51, 51, 56, 56, 57, 57, 62, 62, 71, 71, 77, 77, 126, 126, 135, 135, 146, 146, 146, 146, 166, 166, 172, 172, 253, 253, 258, 258, 335, 335, 338, 338, 344, 344, 350, 350], "q = (0, 1/2, 1/2)": [52, 52, 61, 61, 66, 66, 68, 68, 80, 80, 89, 89, 126, 126, 127, 127, 131, 131, 144, 144, 168, 168, 175, 175, 246, 246, 258, 258, 332, 332, 334, 334, 346, 346, 361, 361], "q = (1/2, 1/2, 0)": [55, 55, 55, 55, 67, 67, 67, 67, 84, 84, 84, 84, 130, 130, 130, 130, 147, 147, 147, 147, 156, 156, 156, 156, 257, 257, 257, 257, 335, 335, 335, 335, 350, 350, 350, 350], "q = (1/2, 1/2, 1/2)": [57, 57, 57, 57, 64, 64, 64, 64, 84, 84, 84, 84, 128, 128, 128, 128, 148, 148, 148, 148, 157, 157, 157, 157, 259, 259, 259, 259, 333, 333, 333, 333, 355, 355, 355, 355], "q = (0, 1/2, 0)": [57, 57, 65, 65, 66, 66, 67, 67, 80, 80, 86, 86, 124, 124, 131, 131, 139, 139, 145, 145, 163, 163, 168, 168, 249, 249, 254, 254, 335, 335, 335, 335, 347, 347, 348, 348]}, "dispersion_cm-1": {"(ζ, 0, 0)": {"ζ = 0": [0, 0, 0, 50, 67, 67, 67, 67, 68, 76, 77, 82, 128, 130, 133, 134, 140, 141, 143, 146, 161, 175, 175, 194, 249, 254, 257, 273, 333, 333, 337, 338, 339, 342, 345, 352], "ζ = 1/4*": [22, 25, 37, 49, 61, 61, 61, 67, 68, 78, 81, 81, 128, 132, 135, 136, 139, 141, 144, 145, 154, 167, 182, 197, 248, 251, 263, 274, 334, 334, 337, 338, 339, 340, 349, 355], "ζ = 1/2": [38, 38, 46, 46, 56, 56, 66, 66, 68, 68, 83, 83, 129, 129, 138, 138, 143, 143, 143, 143, 154, 154, 193, 193, 249, 249, 270, 270, 335, 335, 337, 337, 338, 338, 355, 355]}, "(0, ζ, 0)": {"ζ = 0": [0, 0, 0, 50, 67, 67, 67, 67, 68, 76, 77, 82, 128, 130, 133, 134, 139, 140, 141, 143, 161, 175, 182, 194, 245, 249, 257, 273, 333, 333, 338, 339, 342, 344, 345, 352], "ζ = 1/4*": [38, 42, 50, 63, 67, 68, 70, 70, 76, 76, 80, 81, 126, 131, 132, 132, 136, 139, 141, 150, 155, 167, 174, 185, 247, 249, 253, 259, 333, 335, 335, 339, 345, 345, 346, 346], "ζ = 1/2": [57, 57, 65, 65, 66, 66, 67, 67, 80, 80, 86, 86, 124, 124, 131, 131, 139, 139, 145, 145, 163, 163, 168, 168, 249, 249, 254, 254, 335, 335, 335, 335, 347, 347, 348, 348]}, "(0, 0, ζ)": {"ζ = 0": [0, 0, 0, 50, 67, 67, 67, 68, 68, 76, 77, 82, 128, 130, 134, 139, 140, 141, 143, 146, 161, 171, 175, 195, 245, 249, 257, 274, 333, 333, 337, 338, 339, 345, 349, 352], "ζ = 1/4*": [21, 24, 28, 55, 59, 62, 68, 70, 71, 75, 78, 81, 127, 131, 133, 138, 138, 138, 143, 147, 163, 172, 177, 191, 245, 251, 254, 266, 334, 336, 337, 338, 339, 344, 348, 351], "ζ = 1/2": [38, 38, 45, 45, 58, 58, 70, 70, 72, 72, 79, 79, 129, 129, 134, 134, 135, 135, 146, 146, 170, 170, 182, 182, 248, 248, 256, 256, 335, 335, 338, 338, 343, 343, 348, 348]}}, "density_of_states": {"bin_width_cm-1": 20, "percent_of_modes": [0, 2, 10, 17, 5, 0, 14, 12, 7, 1, 0, 0, 10, 1, 0, 0, 11, 11, 0]}, "mean_frequency_cm-1": 175, "mean_frequency_by_element_cm-1": {"Li": 304, "Ca": 148, "Bi": 72}, "debye_temperature_of_the_mean_frequency_K": 335, "widest_gap_cm-1": 57, "branch_groups": [{"branches": 12, "range_cm-1": [0, 89], "kinetic_energy_percent": {"Bi": 94}}, {"branches": 12, "range_cm-1": [123, 197], "kinetic_energy_percent": {"Ca": 91}}, {"branches": 4, "range_cm-1": [245, 274], "kinetic_energy_percent": {"Li": 93}}, {"branches": 8, "range_cm-1": [331, 361], "kinetic_energy_percent": {"Li": 96}}], "zero_point_energy_meV_per_atom": 32.5, "vibrational_free_energy_meV_per_atom": {"50 K": 32, "100 K": 27, "200 K": 6, "298 K": -26, "600 K": -166, "1000 K": -410}, "vibrational_entropy_J_per_K_mol_atoms": {"50 K": 5.2, "100 K": 13.6, "200 K": 26.5, "298 K": 35.4, "600 K": 52.1, "1000 K": 64.7}, "isochoric_heat_capacity_J_per_K_mol_atoms": {"50 K": 8.7, "100 K": 15.5, "200 K": 21.3, "298 K": 23.1, "600 K": 24.5, "1000 K": 24.8}, "isochoric_specific_heat_at_298_K_J_per_g_K": 0.271, "mean_on_site_force_constant_N_per_m": {"Li": 39, "Ca": 56, "Bi": 76}, "rms_displacement_along_one_axis_at_298_K_Å": {"Li": 0.137, "Ca": 0.112, "Bi": 0.099}, "rms_displacement_along_one_axis_at_0_K_Å": {"Li": 0.093, "Ca": 0.056, "Bi": 0.036}, "rms_displacement_by_axis_at_298_K_Å": {"Li": {"a": 0.156, "b": 0.126, "c": 0.127}, "Ca": {"a": 0.106, "b": 0.11, "c": 0.119}, "Bi": {"a": 0.1, "b": 0.091, "c": 0.105}}}, "structure": {"cell": {"a": 7.752, "b": 4.698, "c": 8.441}, "sites": [["Li", "4c", 0.1513, 0.25, 0.072], ["Ca", "4c", 0.0105, 0.25, 0.7026], ["Bi", "4c", 0.2679, 0.25, 0.4001]], "relaxed_in": "r²SCAN+rVV10", "starting_structure": "a calculated one from the Materials Project"}, "ground_state": {"method": "r²SCAN+rVV10", "program": "dft", "energy_above_hull_meV_per_atom": 0, "magnetic_order": "none"}, "notes_on_the_results": {"notes": ["The optical frequencies at Γ are without the shift of the longitudinal modes, which takes none above the highest.", "The zone's boundary is listed only where a wave doubles the cell. The softest mode there has 84% of its kinetic energy on Bi and 14% on Ca, and moves the atoms mostly along a."]}, "run_times": {"this_property": ["r²SCAN+rVV10 single point, 69 runs: from 11 s (12 atoms, 256 k-points) to 7.1 min (48 atoms, 64 k-points) on 16 vCPUs, summing to 2.2 h.", "r²SCAN DFPT permittivity and Born charges with their ground state (12 atoms, 90 k-points, 462-point k-mesh for the density and further k-points of its own for the field's response): 1.7 min on 16 vCPUs (AMD EPYC).", "phonopy, phonon spectrum and thermal properties from given force constants (12 atoms): 3 s on 4 vCPUs (AMD EPYC).", "phonopy, phonon density of states from given force constants (12 atoms): 3 s on 4 vCPUs (AMD EPYC).", "phonopy, phonon dispersion from given force constants (12 atoms): 2 s on 4 vCPUs (AMD EPYC).", "Together these used 35 vCPU-hours."]}}